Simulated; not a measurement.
{"formula": "Fr4AuCl3", "space_group": "Cmmm", "property": "spin–orbit splittings at the band edges", "method": {"name": "r²SCAN with spin–orbit coupling", "program": "dft", "known_error": "In our tests on 11 semiconductors with no atom heavier than tellurium, r²SCAN's split-off energies were typically 5% under the measured ones (in Carrier and Wei, arXiv:cond-mat/0403409), while its gaps are usually too narrow, and its spin splittings have had only one test against measurement (Sakano et al., arXiv:1205.3005)."}, "notes": ["The bands, and so the gap, were made self-consistent with spin–orbit coupling, with no atom moved.", "The crystal has an inversion, which with time reversal keeps every level twofold, so no band's spins are split.", "Coordinates of k are in the reciprocal axes of the conventional cell.", "The remaining notes are on the crystal's structure and ground state.", "Nearly all the compounds of Fr from which the hull is built are copies of like elements' compounds, so a missing competing phase is likelier than usual.", "In our tests on compounds of Rh, Ir, Pd, Pt or Au with oxygen or a halogen, the gap in r²SCAN+rVV10 was typically 30 to 50% narrower than HSE06's, which may itself be too wide."], "structure": {"cell": {"a": 10.078, "b": 14.208, "c": 5.011}, "sites": [["Fr", "4g", 0.2442, 0, 0], ["Fr", "4j", 0, 0.2476, 0.5], ["Au", "2c", 0.5, 0, 0.5], ["Cl", "2d", 0, 0, 0.5], ["Cl", "4e", 0.25, 0.25, 0]], "relaxed_in": "r²SCAN+rVV10", "starting_structure": "a guess, made by putting other elements into another crystal's structure, with its cell estimated from like compounds, by learned potentials and a fit to DFT's volumes"}, "values": {"r²SCAN_gap_without_the_coupling_eV": 3.42, "r²SCAN_gap_with_the_coupling_eV": 3.33, "valence_top_at": "zone-boundary point k = (0.5, 0.5, 0.5)", "conduction_bottom_at": "zone-boundary point k = (0.5, 0.5, 0)", "valence_spin_splitting_meV": 0, "valence_spin_splitting_coefficient_α_eV_Å": 0, "conduction_spin_splitting_meV": 0, "conduction_spin_splitting_coefficient_α_eV_Å": 0}, "ground_state": {"method": "r²SCAN+rVV10", "program": "dft", "energy_above_hull_meV_per_atom": 66, "magnetic_order": "none"}, "notes_on_the_results": {"notes": ["Without the coupling, neither edge is a threefold level that lies clear of the other bands, so no split-off energy is given."]}, "run_times": {"this_property": ["r²SCAN single point, 2 runs (8 atoms): 15 s (32 k-points) and 25 s (120 k-points) on 4 vCPUs (Intel Xeon).", "r²SCAN single point with band energies, 2 runs (8 atoms, 32 k-points): 17 s (bands at 11 k-points) and 27 s (bands at 35 k-points) on 4 vCPUs (Intel Xeon).", "r²SCAN+SOC single point with band energies (8 atoms, 32 k-points, with a search for the band edges over many further k-points): 3.9 min on 16 vCPUs (Intel Xeon).", "Together these used 68 vCPU-minutes."]}}